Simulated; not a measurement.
{"formula": "Co2NiPt", "space_group": "I-4m2", "property": "band gap", "method": {"name": "HSE06, without phonons or spin–orbit coupling", "program": "dft", "known_error": "In our tests HSE06 closed several narrow gaps, of up to 0.3 eV, and an optical one of 0.75 eV. A zero can also be false where the real crystal has a lower symmetry."}, "notes": ["The remaining notes are on the crystal's structure and ground state.", "r²SCAN puts the magnetic metals Cr, Fe and Co too low in energy beside many of their compounds, so one that has been made can seem unstable, most of all where that element is among its competing phases.", "r²SCAN can give a metal moments that are too large, or that the real one lacks, and can choose the wrong order."], "values": {"band_gap_eV": 0.0}, "structure": {"cell": {"a": 3.701, "c": 7.028}, "sites": [["Co", "2a", 0, 0, 0], ["Co", "2c", 0, 0.5, 0.25], ["Ni", "2b", 0, 0, 0.5], ["Pt", "2d", 0, 0.5, 0.75]], "relaxed_in": "r²SCAN", "starting_structure": "a calculated one from the Alexandria database"}, "ground_state": {"method": "r²SCAN", "program": "dft", "energy_above_hull_meV_per_atom": 31, "band_gap_eV": 0.0, "band_gap_with_spin_orbit_eV": 0.0, "magnetic_order": "ferromagnetic"}, "notes_on_the_results": {"notes": ["Neither spin has a gap at the Fermi level in HSE06.", "HSE06's result is from a start with a U on the d or f orbitals (but none in the result), which ends 18 meV per atom below the usual start, with no atom moved.", "The remaining notes are on the crystal's structure and ground state.", "The crystal lies 31 meV per atom above another structure of this formula, one from our own calculations in space group Cmcm."]}, "run_times": {"this_property": ["HSE06 single point with band energies (4 atoms, 432 k-points, bands at 9 k-points, spin-polarised): 4.0 min on 16 vCPUs (AMD EPYC).", "HSE06 single point (4 atoms, 432 k-points, spin-polarised): 1.8 min on 16 vCPUs (Intel Xeon).", "HSE06 single point with band energies (4 atoms, 432 k-points, bands at 9 k-points, spin-polarised): 21 s on 16 vCPUs (AMD EPYC).", "Together these used 97 vCPU-minutes."]}}